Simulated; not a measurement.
{"formula": "HfZrTa2Sn2", "space_group": "I4mm", "property": "electric field gradients and quadrupole couplings", "method": {"name": "r²SCAN", "program": "dft", "known_error": "In our tests on 74 crystals, 83 quadrupole couplings of various elements lay typically 10% from the measured ones, and within 25% four times in five, though small ones can be far off."}, "notes": ["The gradients are for atoms at rest. Vzz is the tensor's principal value of largest size. A coupling is the size of eQVzz/h, for the isotope's tabulated quadrupole moment Q (Stone, IAEA, INDC(NDS)-0833, 2021). A site's number counts its element's sites in the structure's order.", "Spin–orbit coupling is left out, which can move the gradients at and beside Hf, Ta and Sn. In our tests it moved some heavy elements' by next to nothing, and Bi's in Bi₂Se₃ by over half."], "caution": "Some of these results are doubtful; see the notes after them.", "values": {"sites": {"Hf": {"Vzz_1e21_V_per_m2": -17.7, "asymmetry": 0.0, "Vzz_axis": "along c (towards a neighbouring Sn)", "isotope": "177Hf", "quadrupole_coupling_size_MHz": 1439, "highest_NQR_line_MHz": 308}, "Zr": {"Vzz_1e21_V_per_m2": -7.11, "asymmetry": 0.0, "isotope": "91Zr", "quadrupole_coupling_size_MHz": 30.2, "highest_NQR_line_MHz": 9.07}, "Ta": {"Vzz_1e21_V_per_m2": -14.6, "asymmetry": 0.01, "isotope": "181Ta", "quadrupole_coupling_size_MHz": 1120, "highest_NQR_line_MHz": 240}, "Sn1": {"Vzz_1e21_V_per_m2": -3.73, "asymmetry": 0.0}, "Sn2": {"Vzz_1e21_V_per_m2": -2.15, "asymmetry": 0.0}}}, "structure": {"cell": {"a": 4.052, "c": 15.323}, "sites": [["Hf", "2a", 0, 0, 0], ["Zr", "2a", 0, 0, 0.3396], ["Ta", "4b", 0, 0.5, 0.1685], ["Sn", "2a", 0, 0, 0.5308], ["Sn", "2a", 0, 0, 0.8072]], "relaxed_in": "r²SCAN", "starting_structure": "a calculated one from the Open Quantum Materials Database"}, "ground_state": {"method": "r²SCAN", "program": "dft", "energy_above_hull_meV_per_atom": 18, "magnetic_order": "none"}, "notes_on_the_results": {"notes": ["At Zr, Ta, Sn1 and Sn2, a coarser mesh of k-points may change the gradient by up to a quarter, or by 0.04 × 10²¹ V/m² where it is small."]}, "run_times": {"this_property": ["r²SCAN single point with electric field gradients (6 atoms, 3,087 k-points): 19 s on 16 vCPUs (AMD EPYC).", "r²SCAN single point with electric field gradients (6 atoms, 1,728 k-points): 41 s on 4 vCPUs (AMD EPYC).", "Together these used 7.8 vCPU-minutes."]}}